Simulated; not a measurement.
{"step": "cyclo[C(C(C)(CH2))CHCHC(CO)CHCH]* → cyclo[C(C(C)(CH2))CHCHCCHCH]* + CO*", "face": "Ru(10-11)", "about": "Part of a network of reactions for the thermal atomic layer deposition of Ru on itself. The slab was cut from the crystal at rev-vdW-DF2's lattice (a = 2.711, c = 4.276 Å), and is 6.5 Å thick, with its lowest 50% of atoms held. In rev-vdW-DF2 its surface energy is 10% above that of the lowest face that was tried, (0001). In rev-vdW-DF2's tests of this slab with Cl, CO and an adatom, a finer k-mesh than the energies' moved an energy of adsorption by up to 0.02 eV (1.0%), a wider cell (where the site was the same) by 0.008 eV (0.4%), and more held layers by 0.09 eV (4.8%), where the percentages are of those energies' mean size.", "method": "Plane-wave PAW DFT in our DFT code. rev-vdW-DF2 made the structures and vibrations, from starts that learned potentials proposed, and r²SCAN+rVV10, optB88-vdW and RPBE are single points on those structures. optB88-vdW is close kin to rev-vdW-DF2, so their agreement shows little, and RPBE has no dispersion, so it binds large fragments too weakly. A star marks what is adsorbed. Each fragment is alone in its cell on a clean face, where a film that grows is crowded and rough. Energies are electronic, with no zero-point energy unless they say so. The slab is Ru96, with its lowest 48 atoms held, in a cell of 1.59 nm² by 22.5 Å, with a dipole correction. Its k-mesh is 2×2 shifted for structures and 2×2 shifted for energies, which are extrapolated from a Gaussian smearing of 0.2 eV. Each energy had a search for lower electronic states. rev-vdW-DF2's also tested for a magnet, and the other methods have spin only where it found one. Wavenumbers are with the slab held still, so by the reduced mass the stretch of a bond to one of its atoms is too low, by up to about half where that atom is much the lighter. Reactants and products are each at their lowest found, and apart, from runs that aren't among those timed here. Atoms count as bonded within 1.22 times the sum of their covalent radii plus 0.1 Å, and hollows of different stacking aren't told apart.", "search": "The learned potential PET-MAD began 18 scans and 40 guesses with the bonds half made, and refined the lowest, which it also tried at 24 other places. Another learned potential climbed from 32 copies of the lowest tops. DFT tried 4 of the lowest paths, and a lower one may exist. Moves between sites and conformers are taken to be faster than the step. One calculator jumped between all these structures, which is the likely cause of any warning on its trajectory's energy.", "known_errors": ["Against 15 barriers of small molecules on Ru, Rh, Ir and NiAl, derived from measurements (three are those of functionals that match molecular beams, one of them RPBE), the mean absolute error was 0.41 eV (46% of the mean size) in rev-vdW-DF2, 0.50 (55%) in r²SCAN+rVV10, 0.35 (39%) in optB88-vdW and 0.16 (18%) in RPBE. On average rev-vdW-DF2 put the 7 from the gas 0.56 eV (77%) too low, the 5 splittings on the surface 0.29 eV (31%) too low and the 3 recombinations 0.28 eV (22%) too high. In rev-vdW-DF2, 29 differences between them of over 0.2 eV (0.87 on average) were 58% off, and 86% had the right sign. So rev-vdW-DF2 missed our pass mark (0.2 eV and 25%, with differences under 50% off and 85% right in sign). RPBE met it. Trends between faces are barely tested. No measured case had a halogen, a precursor or a large ligand, or was on Mo or a silicide.", "A random 162 steps were searched again on PET-MAD alone, about three times as hard and from another seed. In rev-vdW-DF2 its top was over 0.1 eV lower (about 14% of a typical barrier) in 24, and that much higher in 11. Only 10 of the lower ones were converged saddles that lead to the products, and those were at most 0.5 eV lower.", "As a test of the program alone, VASP made r²SCAN+rVV10 single points on the same structures for 1099 steps of smaller fragments without spin. Its barriers differed from our DFT code's by a mean 0.004 eV (0.6% of their mean size), and by at most 0.03."], "outcome": "The top is a saddle that was converged on DFT's forces, with a negative curvature along its mode. DFT relaxations from its two sides gave the structures before and after it. Those could stop at 0.05 eV/Å, so either may be a shelf and no true minimum.", "top_above_the_reactants_eV": {"rev-vdW-DF2": 1.03, "r²SCAN+rVV10": 1.17, "optB88-vdW": 0.99, "RPBE": 0.65, "range": "0.52 eV, 54% of their mean size (0.18 eV without RPBE)"}, "reaction_energy_eV": {"rev-vdW-DF2": 0.09, "r²SCAN+rVV10": 0.17, "optB88-vdW": 0.12, "RPBE": -0.12, "range": "0.29 eV, 232% of their mean size (0.08 eV without RPBE)", "signs": "differ, but only by RPBE's"}, "rates": {"about": "By transition-state theory, at kT/h over the highest in free energy of the top and the two sides, with no tunnelling, diffusion or count of equivalent paths. Where two fragments meet, a constant is per site, and is to be multiplied by both coverages. The adsorbate's atoms vibrate harmonically on a rigid slab, with imaginary modes and those under 50 cm⁻¹ raised to that, which understates the entropy of what is loosely bound.", "°C": [200, 300, 400], "forward": {"rev-vdW-DF2_zero_point_change_to_the_top_eV": -0.09, "rev-vdW-DF2_prefactor_over_the_top_at_300_°C_per_s": "1.3e+14", "log10_rate_constant_per_s": {"rev-vdW-DF2": [3.9, 5.8, 7.1], "r²SCAN+rVV10": [2.4, 4.6, 6.1], "optB88-vdW": [4.4, 6.2, 7.5], "RPBE": [8.0, 9.2, 10.0], "range": [5.6, 4.6, 3.9], "range_without_RPBE": [2.0, 1.6, 1.4]}}, "backward": {"rev-vdW-DF2_zero_point_change_to_the_top_eV": 0.03, "rev-vdW-DF2_prefactor_over_the_top_at_300_°C_per_s": "1.1e+13", "log10_rate_constant_per_s": {"rev-vdW-DF2": [2.6, 4.5, 5.7], "r²SCAN+rVV10": [2.0, 3.9, 5.3], "optB88-vdW": [3.4, 5.1, 6.3], "RPBE": [4.5, 6.0, 7.0], "range": [2.5, 2.1, 1.7], "range_without_RPBE": [1.4, 1.2, 1.0]}}}, "in_rev-vdW-DF2": {"apart": {"cyclo[C(C(C)(CH2))CHCHC(CO)CHCH]*": "C to 4 Ru; C to 2 Ru (×2); C to 1 Ru (×7); O to 2 Ru", "cyclo[C(C(C)(CH2))CHCHCCHCH]*": "C to 4 Ru; C to 1 Ru (×6); C to 2 Ru (×2)", "CO*": "C to 4 Ru"}, "along_the_path": {"before": {"eV_against_the_top_on_the_structures_mesh": -0.22, "parting_C11–C12_Å": 1.5, "bonded": "C to 4 Ru; C to 1 Ru (×9)"}, "top": {"eV_against_the_top_on_the_structures_mesh": 0.0, "parting_C11–C12_Å": 1.79, "bonded": "C to 4 Ru; C to 1 Ru (×8); C to 3 Ru"}, "after": {"eV_against_the_top_on_the_structures_mesh": -0.88, "parting_C11–C12_Å": 3.4, "bonded": "C to 4 Ru (×2); C to 1 Ru (×7); C to 3 Ru"}}, "at_the_top": {"bonds_to_the_slab_Å": {"C1–Ru(s)": [2.1, 2.11, 2.2, 2.23], "C2–Ru(s)": [2.18], "C3–Ru(s)": [2.24], "C6–Ru(s)": [2.24], "C7–Ru(s)": [2.32], "C9–Ru(s)": [2.16], "C11–Ru(s)": [2.21, 2.42, 2.52], "C12–Ru(s)": [1.89], "C14–Ru(s)": [2.12], "C16–Ru(s)": [2.47]}, "own_bonds_Å": {"C1–C2": 1.47, "C2–C3": 1.43, "C2–C6": 1.49, "C6–C7": 1.48, "C7–C9": 1.43, "C9–C11": 1.44, "C11–C12": 1.79, "C12–O13": 1.18, "C11–C14": 1.46, "C6–C16": 1.44, "C14–C16": 1.45}, "bader_charge_e": -1.33, "bader_charges_e": {"C1": -0.56, "C2": -0.05, "C3": -0.13, "C6": -0.08, "C7": -0.14, "C9": -0.09, "C11": -0.19, "C12": 0.86, "O13": -1.1, "C14": -0.11, "C16": -0.09}, "work_function_eV": {"clean": 5.2, "with_it": 4.83}, "d_band_centre_of_the_bonded_atoms_when_clean_eV": -1.37, "largest_move_of_a_slab_atom_Å": 0.25, "wavenumbers_cm-1": "358i 53 102 143 196 204 274 279 289 305 387 389 403 444 467 493 512 541 549 566 608 633 688 709 728 785 822 828 859 894 939 958 1003 1020 1065 1190 1208 1241 1290 1296 1336 1338 1399 1437 1810 2859 3037 3042 3048 3058 3121", "structure_Å": "C1 0.00 0.00 0.92; C2 0.49 1.00 1.88; C3 -0.41 2.02 2.31; H4 -0.03 2.88 2.86; H5 -1.44 1.74 2.53; C6 1.97 1.18 1.87; C7 2.54 2.55 1.82; H8 1.89 3.39 2.15; C9 3.96 2.74 1.91; H10 4.37 3.71 2.22; C11 4.81 1.59 1.78; C12 6.56 1.84 2.08; O13 6.99 1.79 3.19; C14 4.30 0.26 2.08; H15 4.93 -0.45 2.63; C16 2.86 0.08 2.07; H17 2.45 -0.85 2.48; Ru(s) 1.90 0.30 -0.19; Ru(s) 0.16 -1.77 -0.20; Ru(s) -0.18 2.02 0.08; Ru(s) -1.91 -0.15 0.05; Ru(s) 3.68 2.41 -0.20; Ru(s) 6.33 1.97 0.21; Ru(s) 4.53 -0.18 0.01"}}, "notes": ["Whatever has over nine atoms other than H is in a wider cell than the rest. Each energy is taken against its own cell's clean slab."], "run_times": ["a search for a fragment's poses with the learned potential PET-MAD (113 atoms): 1,102 s on 16 vCPUs (Intel Xeon).", "a search for a step's saddles with the learned potential PET-MAD (113 atoms): 1,764 s on 16 vCPUs (Intel Xeon).", "rev-vdW-DF2 search for a saddle and its ends in our DFT code, with the learned potential PET-MAD choosing the steps, 2 runs (113 atoms): 761 to 2,500 s each on 16 vCPUs (AMD EPYC, Intel Xeon).", "rev-vdW-DF2 relaxation of a slab in our DFT code (96 atoms): 107 s on 16 vCPUs (Intel Xeon).", "rev-vdW-DF2 single point on a slab in our DFT code, with a search for lower electronic states, 3 runs (96 to 113 atoms): 80 to 923 s each on 16 vCPUs (AMD EPYC, Intel Xeon).", "r²SCAN+rVV10 single point on a slab in our DFT code, with a search for lower electronic states, 2 runs (96 to 113 atoms): 345 to 357 s each on 16 vCPUs (AMD EPYC, Intel Xeon).", "optB88-vdW single point on a slab in our DFT code, with a search for lower electronic states, 2 runs (96 to 113 atoms): 49 to 88 s each on 16 vCPUs (AMD EPYC).", "RPBE single point on a slab in our DFT code, with a search for lower electronic states, 2 runs (96 to 113 atoms): 49 to 73 s each on 16 vCPUs (AMD EPYC).", "searches for saddles and their ends with a learned potential, and not DFT (113 atoms): 25 s on one shared H100.", "rev-vdW-DF2 force constants of an adsorbate by finite differences in our DFT code, 3 runs (113 atoms): 1,240 to 2,224 s each on 16 vCPUs (AMD EPYC, Intel Xeon)."]}